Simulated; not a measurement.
{"formula": "ScNiIn", "space_group": "P-62m", "property": "plasma frequency and Fermi velocity", "method": {"name": "r²SCAN", "program": "The DFT code and BoltzTraP2 26.3.1", "known_error": "In our tests on 28 metals, its plasma frequencies missed the measured ones by 13% in the median and were mostly too high, most of all in the magnets Fe and FeSn, at 1.7 and 2.6 times the measured."}, "notes": ["BoltzTraP2 interpolated the bands from 120 irreducible k-points. The sums over the Fermi surface are at 300 K, without spin–orbit coupling. The plasma frequency is Drude's, unscreened. All electrons are taken to have one mean free path λ, which isn't calculated. Correlations that make electrons heavier are left out."], "values": {"plasma_frequency_eV": 3.69, "rms_fermi_velocity_1e5_m_per_s": 3.3, "resistivity_times_mean_free_path_1e-16_ohm_m2": 13.5, "lowest_plasma_frequency_eV": 3.01, "highest_plasma_frequency_eV": 4.77, "resistivity_times_mean_free_path_along_best_axis_1e-16_ohm_m2": 7.65, "resistivity_times_mean_free_path_along_worst_axis_1e-16_ohm_m2": 21.7}, "structure": {"cell": {"a": 7.323, "c": 3.418}, "sites": [["Sc", "3f", 0.4033, 0, 0], ["Ni", "1a", 0, 0, 0], ["Ni", "2d", "1/3", "2/3", 0.5], ["In", "3g", 0.7331, 0, 0.5]], "relaxed_in": "r²SCAN", "starting_structure": "a calculated one from the Alexandria database"}, "ground_state": {"method": "r²SCAN", "program": "dft", "energy_above_hull_meV_per_atom": 14, "magnetic_order": "none"}, "notes_on_the_results": {"notes": ["The plasma frequency is 3.01 eV in the ab plane and 4.77 along c, with a root mean square of 3.69. On their own k-mesh, these sums have 0.85 states per eV and atom at the Fermi level.", "The resistivity times λ is 21.7 × 10⁻¹⁶ Ω m² in the ab plane and 7.65 along c, with a harmonic mean of 13.5.", "The remaining notes are on the crystal's structure and ground state.", "Another structure of this formula, one from Alexandria in space group Pmma, lies 14 meV per atom below the crystal."]}, "run_times": {"this_property": ["r²SCAN single point with band energies, 2 runs (9 atoms, 324 k-points): 15 s (bands at 64 k-points) and 20 s (bands at 120 k-points) on 4 vCPUs (AMD EPYC).", "r²SCAN single point with band energies (9 atoms, 324 k-points, bands at 320 k-points): 23 s on 16 vCPUs (AMD EPYC).", "BoltzTraP2, band interpolation and Boltzmann transport, 2 runs (9 atoms, 6 bands): 4 s (64 irreducible k-points) and 4 s (120 irreducible k-points) on 4 vCPUs (AMD EPYC).", "Together these used 9.0 vCPU-minutes."]}}